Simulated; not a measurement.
{"formula": "CdZnSe2", "space_group": "R3m", "property": "point defect", "of": {"defect": "interstitial Cd"}, "method": {"name": "r²SCAN+rVV10 supercell at one k-point, searched from several starting structures in PBEsol, corrected for its size, and set against HSE06's band edges", "program": "VASP 6.6.1, with our DFT code for the band edges and the permittivity, and pydefect 0.10.1 for the correction"}, "notes": ["Charges from +2 to 0 were calculated, in a supercell of 48 atoms whose images lie 11.0 Å apart. There, at one mean-value k-point, away from Γ, VASP relaxed 18 defect structures with PBEsol, and then, with r²SCAN+rVV10, the best at each charge that the defect held. A relaxation stops, often at its first step in the second functional, once it is predicted to gain under 4 meV more in the first or 8 meV in the second, and that gain is counted. One that runs out of steps may have up to 50 meV left. The size correction (after Kumagai and Oba) uses a static permittivity of 9.6 to 10.0 by axis.", "Only its likeliest places were calculated, so a lower one may have been missed. Only the nearest neighbours are listed, so longer bonds may be left out.", "The remaining notes are on the crystal's structure and ground state.", "The gap in r²SCAN+rVV10 is typically 20 to 30% too narrow, by our tests."], "structure": {"cell": {"a": 4.135, "c": 20.51}, "sites": [["Cd", "3a", 0, 0, 0], ["Zn", "3a", 0, 0, 0.4974], ["Se", "3a", 0, 0, 0.1282], ["Se", "3a", 0, 0, 0.6161]], "relaxed_in": "r²SCAN+rVV10", "starting_structure": "a calculated one from the Materials Project"}, "values": {"host_band_gap_eV": 1.73, "stable_charges": [2, 1, 0], "further_charges_may_be_stable": true, "transition_levels": [{"charges": "+2/+1", "above_valence_band_eV": 1.66, "below_conduction_band_eV": 0.07, "kind": "shallow donor"}, {"charges": "+1/0", "above_valence_band_eV": 1.71, "below_conduction_band_eV": 0.02, "kind": "shallow donor"}], "formation_energy_with_fermi_level_at_valence_band_top_eV": {"+2": -1.0, "+1": 0.66, "0": 2.37}, "formation_energy_with_fermi_level_in_mid_gap_eV": 0.73, "growth_for_these_energies": {"favours_the_defect": "most", "chemical_potentials_from_elements_at_0_K_eV": {"Cd": 0.0}, "in_equilibrium_with": ["the phases into which the crystal would decompose, in its place", "elemental Cd"]}, "opposite_growth": {"chemical_potentials_from_elements_at_0_K_eV": {"Cd": -1.45}, "in_equilibrium_with": ["the phases into which the crystal would decompose, in its place", "elemental Se", "solid CdSe from the Materials Project"], "adds_to_formation_energy_eV": 1.45}}, "ground_state": {"method": "r²SCAN+rVV10", "program": "our DFT code", "energy_above_hull_meV_per_atom": 27, "magnetic_order": "none"}, "notes_on_the_results": {"notes": ["Aligned by the mean electrostatic potential, HSE06's valence-band top lies 0.29 eV below r²SCAN+rVV10's, and its conduction-band bottom 0.27 eV above r²SCAN+rVV10's, whose gap is 1.17 eV with the supercell's settings. Unless it is said below, a deep level stays put while those edges move, so its depth changes by that edge's shift.", "The level (+2/+1) is shallow: no deeper state of its electron was found by a search that began in PBEsol, and a hydrogen-like model with a calculated band mass of 0.12 free-electron masses binds it by roughly 0.069 eV. The level (+1/0) is shallow: no deeper state of its electron was found by a search that began in PBEsol, and a hydrogen-like model with a calculated band mass of 0.12 free-electron masses binds it by roughly 0.017 eV.", "At a charge of +2, it has 4 Se at 2.60 to 2.76 Å and 1 Zn at 3.13 Å, and one Zn atom has moved 2.9 Å away from it.", "At a charge of 0 it or the atoms near it can rearrange, but the best such structure that was found misses being stable by 0.22 eV where it comes nearest: it has 4 Se at 2.62 to 2.76 Å and 1 Zn at 2.87 Å, and one Zn atom has moved 2.9 Å away from it.", "These energies put the crystal 27 meV per atom above its competing phases of other formulas, which is within the functional's error, so it is taken as level with them, which narrows the chemical potentials' range or fixes them.", "No run was made at a negative charge, since the search stops where PBEsol shows no level of the defect's own for more electrons, so such a state isn't ruled out. At charges of +2 and 0, seven of the structures began with this Cd exchanged with a nearby Zn, or in a further void, between cations. Low-lying results were relaxed at neighbouring charges too. The promising ones were relaxed with r²SCAN+rVV10 too, and were to count only where they lay over 0.05 eV below the best other structure. In VASP's runs with r²SCAN+rVV10, those led to a lower structure than the rest of the search did, by 0.49 eV at +2. At +2 this Cd has taken the place of one Zn, and lies 0.24 Å from that site. So the defect is there really Cd on Zn's site, with an interstitial Zn 3.13 Å away. At +2 that Zn has 4 Se at 2.46 to 2.50 Å. No barrier between the forms was calculated, so a higher one may persist, with other levels. With a shallow or a trapped carrier, the defect keeps the form that it has at the charge which binds that carrier. The distortions that might trap a carrier at +2 were sought only on the Cd and the atoms nearest it, which needn't include the displaced Zn. Once this Cd has the site of one Zn, and that atom lies about 4.5 Å away or more, the two are taken as separate defects, and aren't counted here. Those may together cost less.", "With the Fermi level less than 0.50 eV above the valence-band top its energy is below zero, so it would form until it had pushed the Fermi level back.", "The remaining notes are on the crystal's structure and ground state.", "Another structure of this formula, one built by analogy in space group I-42d, lies 23 meV per atom below the crystal."], "on_the_method": {"known_error": "This sort of defect wasn't checked systematically, but donors' levels deeper than 0.1 eV were 0.4 eV from measured ones on average, and anion vacancies' 0.6 eV; formation energies were 0.5 eV off for Schottky and Frenkel pairs, nearly all in halides, and a like calculation of neutral oxygen vacancies was 0.8 eV off."}}, "run_times": {"this_property": ["Our DFT code, r²SCAN single point, 2 runs (4 atoms): 5 s (108 k-points) and 7 s (392 k-points) on 4 vCPUs (AMD EPYC).", "Our DFT code, r²SCAN single point with band energies, 2 runs (4 atoms, 108 k-points): 4 s (bands at 3 k-points) and 7 s (bands at 68 k-points) on 4 vCPUs (AMD EPYC).", "Our DFT code, HSE06 single point (4 atoms, 196 k-points): 29 s on 16 vCPUs (Intel Xeon).", "Our DFT code, r²SCAN single point with band energies (4 atoms, 196 k-points, bands at 4 k-points): 8 s on 4 vCPUs (Intel Xeon).", "Our DFT code, r²SCAN DFPT Γ-point phonons, permittivity and Born charges with their ground state (4 atoms, 256 k-points, 864-point k-mesh for the density and further k-points of its own for the field's response): 17 s on 16 vCPUs (AMD EPYC).", "pydefect, finite-size charge corrections, 15 runs: 2 to 4 s each on 4 vCPUs, summing to 37 s.", "Its runs, timed or not, include those on the perfect crystal, and any on an element, but not those behind its hull of competing phases."]}}